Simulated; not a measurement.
{"formula": "Na3TbMo2O6", "space_group": "C2/m", "property": "magnetic ground state among collinear orders", "method": {"name": "r²SCAN+U (U = 2.7 eV on Mo)", "program": "our DFT code", "known_error": "On oxides and halides with a U in our tests, it told rightly whether a magnet has a net moment or is an antiferromagnet in 158 of 184, missed measured ordered moments by 0.3 μB on average, and gave an order to 10 of 11 that really have none."}, "notes": ["The moments are spins alone, and a site's is that within a sphere whose radius is about 0.4 of its atom's shortest bond. That holds only a third to three quarters of a 4d or 5d ion's spin.", "Tb is calculated as trivalent, with its 4f electrons held in the core, so their moment and levels are left out. Its PAW file is pslibrary's, regenerated with an added f projector that was set by agreement with VASP.", "The gap in r²SCAN+U may be too narrow, but a U on Mo or W can also open a gap in a crystal that is really a metal."], "caution": "Some of these results are doubtful; see the notes after them.", "values": {"magnetic_order_without_4f_moments": "antiferromagnetic", "kind_of_order_is_decided_in_this_method": true, "net_moment_without_4f_moments_μB_per_formula_unit": 0.0, "site_moments_without_4f_moments_μB": {"Mo": [1.78, -1.78]}, "list_of_orders": [{"order": "the ground state's order (spins opposed in all of the Mo–Mo pairs at 3.26 Å, half at 5.74 Å and half at 6.61 Å)", "energy_meV_per_magnetic_atom": -44}, {"order": "spins opposed in 2/3 of the Mo–Mo pairs at 3.26 Å, 1/4 at 5.74 Å and all at 6.61 Å", "energy_meV_per_magnetic_atom": -28}, {"order": "spins opposed in 2/3 of the Mo–Mo pairs at 3.26 Å, 3/4 at 5.74 Å and none at 6.61 Å", "energy_meV_per_magnetic_atom": -28}, {"order": "spins opposed in 2/3 of the Mo–Mo pairs at 3.26 Å, half at 5.74 Å and all at 6.61 Å", "energy_meV_per_magnetic_atom": -27}, {"order": "parallel spins", "energy_meV_per_magnetic_atom": 0}]}, "structure": {"cell": {"a": 5.611, "b": 9.718, "c": 5.771, "beta": 108.78}, "sites": [["Na", "2a", 0, 0, 0], ["Na", "4g", 0, 0.3286, 0], ["Tb", "2d", 0, 0.5, 0.5], ["Mo", "4h", 0, 0.1664, 0.5], ["O", "4i", 0.2251, 0, 0.7161], ["O", "8j", 0.2441, 0.3266, 0.7139]], "relaxed_in": "r²SCAN+U (U = 2.7 eV on Mo)", "starting_structure": "a calculated one from the Alexandria database"}, "ground_state": {"method": "r²SCAN+U", "program": "our DFT code", "energy_above_hull_meV_per_atom": 15}, "notes_on_the_results": {"notes": ["By their coarse meshes of k-points, the list's energies can be several meV off.", "Spins are opposed in all of the Mo–Mo pairs at 3.24 Å. The spins form alternating (010) layers, 1.6 to 3.2 Å apart.", "This is the lowest state found from 13 collinear starts. The list's distances and energies, per Mo, are from rougher runs with fewer k-points, on the structure relaxed from parallel spins. With the two compared states relaxed and with the full k-points, this state lies 53 meV per Mo below parallel spins. The list leaves out further states, from −26 up.", "A U works against bonds between atoms of Mo or W, and favours moments in their place: in our tests with r²SCAN, it removed the pairs of MoO₂'s measured structure, and took the real La₂Mo₂O₇ from 9 to 67 meV per atom above the hull. Here such atoms have moments and lie near enough to bond, so those moments, the structure and any gap may be false, and the crystal may seem more stable than it is."]}}